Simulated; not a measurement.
{"formula": "LuAl2", "space_group": "Fd-3m", "property": "relaxed structure and ground state", "method": {"name": "rVV10", "program": "VASP 6.6.1", "in_general": "The crystal is relaxed with density functional theory in VASP, a plane-wave PAW code, using rVV10, a nonlocal van der Waals functional, with spin. DFT starts from a learned potential's guess (PET-MAD or PET-OMat) where that lies near the starting structure, and from the starting structure too where the guess goes far. A few collinear magnetic orders are tried wherever a moment survives, and the relaxation keeps the starting symmetry unless such an order lowers it. All this is at 0 K, for perfectly ordered crystals, without zero-point energy, spin–orbit coupling or a Hubbard U. VASP gives the energies, forces and stresses, and our own optimiser moves the atoms and the cell, with the stress corrected for the finite cutoff."}, "values": {"volume_Å3_per_atom": 19.24, "density_g_per_cm3": 6.59, "formation_energy_eV_per_atom": -0.478, "band_gap_eV": 0.0, "magnetic_order": "none"}, "structure": {"origin_choice": 2, "cell": {"a": 7.729}, "sites": [["Lu", "8a", 0.125, 0.125, 0.125], ["Al", "16d", 0.5, 0.5, 0.5]], "relaxed_in": "rVV10", "starting_structure": "a calculated one from the Materials Project", "before_relaxation": {"space_group": "Fd-3m", "origin_choice": 2, "cell": {"a": 7.712}, "sites": [["Lu", "8a", 0.125, 0.125, 0.125], ["Al", "16d", 0.5, 0.5, 0.5]]}}, "notes_on_the_results": {"notes": ["Relaxed LuAl₂: space group Fd-3m, 6 atoms in the primitive cell, 19.24 Å³ per atom, 6.59 g/cm³", "Neighbours: Lu has 12 Al at 3.20 Å and 4 Lu at 3.35 Å. Al has 6 Al at 2.73 Å and 6 Lu at 3.20 Å [icosahedron].", "Formation energy: −0.478 eV per atom, from hcp Lu (space group P6_3/mmc) and fcc Al (space group Fm-3m).", "Magnetism: no moments. No lower state came from starting with parallel spins.", "Band gap (rVV10): none, so it is a metal. The density of states at the Fermi level, averaged over about 0.1 eV, is 0.63 per eV per atom."]}, "run_times": {"this_calculation": ["VASP, rVV10 single point, 4 runs (6 atoms): from 15 s (4×4×4 k-mesh, spin-polarised, light settings) to 38 s (6×6×6 k-mesh, spin-polarised, light settings) on 16 vCPUs, summing to 1.7 min.", "The learned potential PET-OMat, finite-difference Hessian to precondition DFT's relaxation (6 atoms): 10 s on 4 vCPUs (AMD EPYC).", "VASP, rVV10 relaxation (6 atoms, 6×6×6 k-mesh, 4 steps): 75 s on 16 vCPUs (AMD EPYC).", "VASP, rVV10 single point with band energies (6 atoms, 7×7×7 k-mesh, bands at 45 k-points): 33 s on 16 vCPUs (AMD EPYC).", "Together these used 57 vCPU-minutes."]}}